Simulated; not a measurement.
{"formula": "La2EuS4", "space_group": "I-42d", "property": "Mössbauer parameters", "of": {"nucleus": "151Eu"}, "method": {"name": "r²SCAN", "program": "dft", "known_error": "In our tests its isomer shifts missed 26 measured ones by 1.3 mm/s on average, of a range of 14."}, "notes": ["The parameters are for atoms at rest. Velocities are for the γ ray of 21.54 keV. The coupling is eQVzz, for the ground level's tabulated quadrupole moment Q of +903 mb (Stone, IAEA, INDC(NDS)-0833, 2021).", "The isomer shift is against EuF₃, from the density at the nucleus by a straight line that is fitted to the measured shifts of 26 sites. It spreads the shifts of Eu(II) about half as widely again as they are measured. For Eu(III) it has held only in oxides and a fluoride. Beside Cl and Br, r²SCAN left that ion partly divalent, and its shift 4 mm/s too low. We haven't compared this nucleus's calculated couplings with measured ones.", "Spin–orbit coupling is left out, which can move the gradients at and beside Eu. In our tests it moved some heavy elements' by next to nothing, and Bi's in Bi₂Se₃ by over half.", "The gradients are those of the magnetic state, whose order, uneven filling of the orbitals or slight distortion can give a site a gradient or an asymmetry that the structure's symmetry forbids.", "The remaining notes are on the crystal's structure and ground state.", "r²SCAN can make the volume of a compound of divalent Eu 5% too small.", "r²SCAN puts europium's filled 4f states too high, so the real gap may be much wider than r²SCAN's.", "r²SCAN can choose the wrong magnetic order, or give one to a crystal that really has none."], "caution": "The crystal's structure or ground state is in some doubt; see the notes after the results.", "structure": {"cell": {"a": 8.772, "c": 8.726}, "sites": [["La", "8d", 0.3705, 0.25, 0.125], ["Eu", "4a", 0, 0, 0], ["S", "16e", 0.0737, 0.1763, 0.304]], "relaxed_in": "r²SCAN", "starting_structure": "a calculated one from the Alexandria database"}, "values": {"sites": {"Eu": {"isomer_shift_mm_per_s": -11.4, "quadrupole_coupling_mm_per_s": 8.15, "Vzz_1e21_V_per_m2": 6.48, "asymmetry": 0, "Vzz_axis": "along c"}}}, "ground_state": {"method": "r²SCAN", "program": "dft", "energy_above_hull_meV_per_atom": 0, "magnetic_order": "ferromagnetic", "kind_of_order_is_decided_in_this_method": false}, "notes_on_the_results": {"notes": ["No hyperfine field is given, since in our tests at Eu and Gd its contact part was 3 to 8 times the whole measured field.", "The remaining notes are on the crystal's structure and ground state.", "Learned potentials relaxed some other structures of this formula and put them higher, and DFT didn't calculate them, so one may still be lower.", "The magnetic order is undecided, since the lowest states are too close to rank with confidence.", "The gap depends on the order: in r²SCAN and on the same k-points, another state, with opposed spins and no net moment, has a gap that is 0.10 eV wider."]}, "run_times": {"this_property": ["r²SCAN single point with electric field gradients (14 atoms, 6×6×6 k-mesh, spin-polarised): 21 s on 16 vCPUs (AMD EPYC)."]}}